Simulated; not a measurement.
{"formula": "TlMnFeCl5", "space_group": "P-1", "property": "relaxed structure and formation energy", "method": {"name": "r²SCAN+U+rVV10 (U = 1.7 eV on Mn and 2.5 eV on Fe)", "program": "our DFT code", "known_error": "On oxides and halides with a U in our tests, it missed measured formation enthalpies by 0.03 eV per atom and volumes by 2% on average. Its competing phases and elements may have used any of our builds. Put on one zero, their energies agreed within 0.13 meV per atom in nine of ten, but about one magnetic run in fifty ended in another state."}, "notes": ["A learned potential took the relaxation's first steps, and DFT finished it. No distortion of lower symmetry was looked for, except any that an order of spins or orbitals brings, so the crystal may be unstable against one.", "The values with spin–orbit coupling rest on a further run, with no atom moved and the spins started along c. All the others leave it out. In our tests on six compounds, our DFT code and VASP differed by 0.01 eV per atom on average in the coupling's effect on the formation energy.", "The hull is built from a list of measured and predicted phases of these elements, in the same method. Most of those were relaxed by a learned potential and then loosely by DFT, which in a few left the potential's cell as it was.", "The energies of the metals with a U, and of O₂, F₂ and Cl₂, each have a shift that is fitted to measured formation enthalpies.", "A label such as Mn1 counts that element's sites, in the structure's order.", "The formation energy is relative to hcp Tl, Mn's fitted energy, Fe's fitted energy and Cl₂'s fitted energy.", "Our list of phases has no other structure of this formula, so none was compared.", "Its gap is called direct or indirect in the zone of the magnetic cell, which is twice as large as the crystal's primitive cell and folds its bands.", "In our tests on five chlorides and bromides, the gap in r²SCAN with a U was up to 1.5 eV too narrow.", "r²SCAN+U+rVV10 can choose the wrong magnetic order, or give one to a crystal that really has none.", "With a U, an order of the d orbitals can distort a crystal far more than it really does."], "caution": "Some of these results are doubtful; see the notes after them.", "values": {"formation_energy_eV_per_atom": -1.34, "energy_above_hull_meV_per_atom": 42, "band_gap_eV": 2.76, "gap_is_direct": true, "least_direct_gap_eV": 2.76, "density_g_per_cm3": 4.1, "volume_Å3_per_atom": 24.93, "magnetic_order": "antiferromagnetic", "kind_of_order_is_decided_in_this_method": false, "net_moment_μB_per_formula_unit": 0.0, "formation_energy_with_spin_orbit_eV_per_atom": -1.315, "band_gap_with_spin_orbit_eV": 2.75, "dimensions_of_bonding": 3, "is_polar": false, "nearest_neighbours_Å": {"Fe–Cl": 2.3, "Mn–Cl": 2.49, "Tl–Cl": 3.19}, "neighbours": {"Tl": "8 Cl at 3.19 to 3.55 Å [3 more Cl at 3.95 to 4.04 Å]", "Mn1 and Mn2": "6 Cl at 2.49 to 2.58 Å [MnCl₆ octahedron, angles 83 to 97°]", "Fe": "4 Cl (1 at 2.30 and 3 at 2.32 Å) [FeCl₄ tetrahedron, angles 101 to 119°]", "Cl1": "2 Mn at 2.49 and 2.50 Å (133° apart) and 1 Tl at 3.21 Å", "Cl2, Cl3 and Cl5": "1 Fe at 2.32 Å, 1 Mn at 2.53 to 2.58 Å (Fe–Cl–Mn 125 to 147°) and 2 Tl at 3.19 to 3.55 Å", "Cl4": "1 Fe at 2.30 Å, 1 Mn at 2.51 Å (Fe–Cl–Mn 119°) and 1 Tl at 3.43 Å"}, "lowest_mixture_of_other_formulas": [{"formula": "TlFeCl3", "space_group": "Pnma", "share_of_atoms": 0.625, "formation_energy_eV_per_atom": -1.23, "structure_is_by_analogy": true}, {"formula": "MnCl2", "space_group": "R-3m", "share_of_atoms": 0.375, "formation_energy_eV_per_atom": -1.635, "structure_is_from": "the Materials Project"}], "energy_above_that_mixture_meV_per_atom": 42}, "structure": {"cell": {"a": 6.945, "b": 7.259, "c": 9.155, "alpha": 109.98, "beta": 97.48, "gamma": 107.67}, "sites": [["Tl", "2i", 0.3629, 0.6988, 0.184], ["Mn", "1a", 0, 0, 0], ["Mn", "1b", 0, 0, 0.5], ["Fe", "2i", 0.3006, 0.6512, 0.6906], ["Cl", "2i", 0.0283, 0.1553, 0.7954], ["Cl", "2i", 0.0468, 0.6662, 0.8317], ["Cl", "2i", 0.2821, 0.8479, 0.5399], ["Cl", "2i", 0.2908, 0.3256, 0.5271], ["Cl", "2i", 0.3998, 0.2046, 0.0994]], "relaxed_in": "r²SCAN+U+rVV10 (U = 1.7 eV on Mn and 2.5 eV on Fe)", "before_relaxation": {"source": "a calculated one from the Alexandria database", "space_group": "C2/c", "cell": {"a": 8.774, "b": 11.729, "c": 9.278, "beta": 112.44}, "sites": [["Tl", "4e", 0, 0.3377, 0.25], ["Mn", "4a", 0, 0, 0], ["Fe", "4e", 0, 0.6854, 0.25], ["Cl", "4e", 0, 0.0675, 0.25], ["Cl", "8f", 0.1057, 0.2018, 0.6065], ["Cl", "8f", 0.1908, 0.4303, 0.9316]]}}, "notes_on_the_results": {"notes": ["The crystal's relaxation began in space group C2/c with 16 atoms in the primitive cell, and didn't keep that symmetry.", "Through its 8 Cl, Tl shares edges with 3 Tl, 4 Mn and 2 Fe, and corners with 1 Mn and 3 Fe. Through its 6 Cl, Mn1 shares edges with 4 Tl, and corners with 2 Tl, 2 Mn (Mn–Cl–Mn 133°) and 4 Fe. Through its 6 Cl, Mn2 shares edges with 4 Tl, and corners with 2 Mn (Mn–Cl–Mn 133°) and 4 Fe. Through its 4 Cl, Fe shares edges with 2 Tl, and corners with 3 Tl and 4 Mn.", "The magnetic order is undecided, since the lowest states are too close to rank with confidence.", "The gap depends on the order: in r²SCAN+U+rVV10 and on the same k-points, another state, with a net moment of 1.0 μB per formula unit, has a gap that is 0.18 eV narrower.", "Occupations of the d shells' natural orbitals, out of 1 for each spin, with U = 2.5 eV on Fe and 1.7 eV on Mn: Mn1, majority 1.00 × 3, 0.99 × 2 and minority 0.10, 0.09, 0.03 × 2, 0.02; Mn2, majority 1.00 × 3, 0.99 × 2 and minority 0.10, 0.09, 0.03, 0.02 × 2; Fe, majority 1.00 × 3, 0.99 × 2 and minority 0.99, 0.12, 0.08, 0.07, 0.05.", "The electrons with a U may settle in several states, and this is the lowest that a search found in this cell. The orbitals with a U have less symmetry than the starting structure, and the atoms were free to follow."]}, "run_times": {"relaxation_and_ground_state": ["The learned potential PET-OMat, first guess at the structure, which DFT may not use (16 atoms): 10 s on 4 vCPUs (AMD EPYC).", "Our DFT code, r²SCAN+U+rVV10 single point, 8 runs (16 atoms, spin-polarised): from 21 s (18 k-points, light settings) to 51 s (24 k-points) on 4 vCPUs (Intel Xeon), summing to 4.0 min.", "Our DFT code, r²SCAN+U+rVV10 single point, 44 runs (spin-polarised): from 8 s (16 atoms, 18 k-points, light settings) to 43 s (32 atoms, 24 k-points, light settings) on 16 vCPUs (Intel Xeon), summing to 13 min.", "Our DFT code, r²SCAN+U+rVV10 search for the lowest filling of the orbitals, 2 runs (16 atoms, spin-polarised, light settings): 2.6 min (9 k-points) and 4.9 min (8 k-points) on 4 vCPUs (Intel Xeon).", "Our DFT code, r²SCAN+U+rVV10 search for the lowest filling of the orbitals (32 atoms, 4 k-points, spin-polarised, light settings): 49 s on 16 vCPUs (Intel Xeon).", "Our DFT code, r²SCAN+U+rVV10 relaxation, 15 runs (spin-polarised): from 43 s (16 atoms, 36 k-points, 7 steps) to 4.4 min (32 atoms, 64 k-points, 5 steps) on 16 vCPUs (Intel Xeon), summing to 26 min.", "Our DFT code, r²SCAN+U+rVV10 single point with band energies, 3 runs (32 atoms, spin-polarised): from 39 s (12 k-points, bands at 10 k-points) to 3.2 min (64 k-points, bands at 68 k-points) on 16 vCPUs (Intel Xeon), summing to 5.3 min.", "Our DFT code, r²SCAN+U+rVV10+SOC single point with band energies (32 atoms, 12 k-points, bands at 10 k-points): 82 s on 16 vCPUs (Intel Xeon).", "Together these used 13 vCPU-hours."]}}